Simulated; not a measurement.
{"formula": "Ce4As3", "space_group": "I-43d", "property": "a calculation that gave no result", "of": {"calculation": "the phonons' Boltzmann equation", "settings": {"functional": "r2SCAN", "temperature": 300, "grain": 100}}, "method": {"name": "the phonons' Boltzmann equation, for the crystal as relaxed in r²SCAN+rVV10", "program": "dft"}, "notes": ["The remaining notes are on the crystal's structure and ground state.", "r²SCAN leaves the 4f electron of trivalent Ce at the Fermi level, which can make an insulator a metal. A partly filled 4f shell has several states in r²SCAN, and a calculation can end in one that is up to 0.1 eV per atom above the lowest.", "r²SCAN+rVV10 can give a metal moments that are too large, or that the real one lacks, and can choose the wrong order."], "caution": "The crystal's structure or ground state is in some doubt; see the notes after the results.", "structure": {"cell": {"a": 9.064}, "sites": [["Ce", "16c", 0.0688, 0.0688, 0.0688], ["As", "12a", 0.375, 0, 0.25]], "relaxed_in": "r²SCAN+rVV10", "starting_structure": "a calculated one from the Materials Project"}, "ground_state": {"method": "r²SCAN+rVV10", "program": "dft", "energy_above_hull_meV_per_atom": 19, "magnetic_order": "ferromagnetic", "kind_of_order_is_decided_in_this_method": false}, "notes_on_the_results": {"notes": ["The conductivity isn't settled, since in 2 of the first 2 pairs of displaced supercells the electrons settled with other magnetic moments than the crystal's at rest. The supercells have other k-points and another smearing than the ground state, which can change a metal's moments too.", "The remaining notes are on the crystal's structure and ground state.", "The magnetic order is undecided, since the states that were compared may fill their orbitals differently."]}, "run_times": {"this_calculation": ["Drawing of randomly displaced supercells: 1 s on 4 vCPUs (AMD EPYC).", "r²SCAN+rVV10 single point, with its SCF unconverged, 4 runs (spin-polarised): from 66 min (42 atoms, 32 k-points) to 3.5 h (70 atoms, 12 k-points) on 16 vCPUs, summing to 9.6 h.", "r²SCAN+rVV10 single point, 3 runs (spin-polarised): from 2.7 h (42 atoms, 32 k-points) to 6.2 h (70 atoms, 12 k-points) on 32 vCPUs, summing to 12 h.", "r²SCAN+rVV10 single point (70 atoms, 12 k-points, spin-polarised): 2.3 h on 16 vCPUs (AMD EPYC).", "r²SCAN+rVV10 single point, out of memory (70 atoms, 12 k-points, spin-polarised): 2 s on 32 vCPUs (AMD EPYC).", "Together these used 587 vCPU-hours."]}}